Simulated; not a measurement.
{"material": "amorphous In₇₄Hf₂₁Sn₅ oxide", "nominal_atomic_percent": {"Hf": 7.98, "In": 28.14, "O": 61.98, "Sn": 1.9}, "how_its_cells_were_made": "The learned potential PET-MAD-S 1.6 cooled 6 melts of about 100 atoms (starting temperature 4200 to 4300 K) at 92 to 820 K/ps, with its pressure corrected to DFT's, to 45% of their starting temperature, and then to 300 K in a few ps. VASP, in r²SCAN+rVV10 without spin, then relaxed each glass's atoms and volume at 0 K. Springs kept the hot anions from pairing. So fast a quench leaves more disorder than a real glass has, and the composition may really crystallise or unmix.", "cell": "Number 4 of 6. One cell's values scatter about the glass's.", "atoms_in_the_cell": {"Hf": 8, "In": 28, "O": 62, "Sn": 2}, "structure": {"method": "A learned potential's quench, last relaxed in r²SCAN+rVV10 by our DFT code.", "cubic_cell_side_angstrom": 10.893, "positions_angstrom": {"Hf": [[5.34, 10.38, 2.49], [7.25, 0.17, 0.02], [0.91, 8.03, 4.37], [1.49, 1.25, 6.09], [6.54, 6.37, 7.62], [4.21, 4.87, 10.51], [0.94, 4.28, 4.53], [4.02, 2.83, 4.13]], "In": [[9.05, 0.89, 2.65], [7.16, 6.34, 10.79], [0.99, 3.46, 9.03], [4.33, 9.36, 5.54], [3.41, 6.29, 5.43], [6.9, 3.12, 8.45], [1.62, 9.61, 8.17], [1.27, 3.4, 1.38], [6.66, 0.88, 5.37], [9.35, 0.78, 8.4], [7.7, 8.42, 4.76], [8.77, 3.31, 5.64], [1.11, 7.49, 1.16], [6.78, 9.39, 7.9], [4.21, 0.77, 8.02], [9.86, 6.4, 6.69], [4.44, 9.02, 10.05], [9.24, 3.05, 0.26], [6.49, 3.41, 2.09], [8.89, 8.67, 1.87], [1.64, 6.54, 8.72], [6.38, 5.61, 4.43], [3.79, 1.67, 0.01], [9.17, 5.55, 2.94], [9.82, 10.33, 5.41], [2.01, 10.84, 2.92], [3.94, 3.78, 7.26], [0.39, 0.31, 0.28]], "O": [[7.96, 1.82, 7.08], [2.79, 10.64, 6.8], [10.53, 1.93, 1.63], [0.0, 4.21, 10.77], [4.81, 7.03, 3.97], [5.64, 8.05, 6.73], [0.14, 2.65, 5.49], [10.49, 7.38, 2.66], [7.7, 7.08, 3.04], [0.34, 7.11, 10.25], [8.05, 4.69, 1.04], [5.84, 10.52, 9.41], [2.39, 3.7, 3.09], [5.11, 5.42, 6.41], [2.9, 6.17, 0.62], [2.27, 2.35, 7.6], [8.6, 1.39, 4.62], [4.95, 3.35, 0.67], [1.24, 6.18, 5.11], [2.29, 7.46, 2.9], [4.89, 2.58, 8.81], [5.44, 1.45, 3.42], [5.47, 10.74, 6.71], [2.54, 1.42, 4.43], [3.13, 0.02, 9.66], [8.04, 9.91, 6.31], [3.71, 9.92, 3.58], [2.6, 3.42, 10.5], [7.6, 6.62, 5.79], [0.45, 5.07, 7.79], [5.36, 0.59, 0.81], [0.88, 10.18, 4.6], [5.09, 4.36, 3.36], [10.72, 1.78, 9.61], [2.9, 4.17, 5.46], [10.86, 0.22, 7.04], [0.01, 4.49, 2.76], [5.41, 6.05, 0.96], [6.21, 9.82, 4.28], [8.71, 7.66, 0.09], [3.3, 5.23, 8.67], [0.97, 9.61, 1.56], [7.68, 1.83, 1.43], [4.37, 8.84, 1.24], [9.98, 8.07, 5.28], [8.39, 9.95, 9.19], [2.62, 8.17, 5.71], [6.98, 9.67, 1.51], [8.52, 7.11, 8.22], [9.22, 10.61, 0.78], [7.97, 1.91, 9.8], [0.13, 9.9, 9.56], [9.87, 5.01, 5.12], [0.23, 7.95, 7.75], [2.16, 1.27, 1.29], [6.12, 5.03, 9.35], [6.08, 7.67, 9.34], [5.01, 2.47, 5.91], [2.93, 8.18, 8.93], [7.74, 4.08, 3.81], [8.99, 9.88, 3.54], [7.73, 4.54, 7.21]], "Sn": [[9.77, 8.29, 9.37], [4.09, 7.05, 2.09]]}}, "density": {"method": "The volume that VASP's r²SCAN+rVV10 gave after the learned potential's quench.", "known_error": "It was 4% from the measured density (root mean square) in 45 oxide glasses and dense films.", "g_per_cm3": 7.54}, "thermal_conductivity": {"method": "Calculated by the harmonic theory of Allen and Feldman, in r²SCAN+rVV10 without spin, by our plane-wave PAW DFT code. That relaxed the cell's atoms again at its volume, to 0.003 eV/Å, and found its force constants by perturbation theory, at 500 eV and Γ. They were interpolated to 4×4×4 wavevectors, with the long-ranged forces of the Born charges. A mode's diffusivity sums its couplings to the others by the heat flux, and we gave that sum's delta function a Gaussian's standard deviation of 1 meV, which is four spacings of the lower half of the modes. The modes have Bose–Einstein statistics, and the structure is frozen at every temperature. Anharmonicity, the long free paths of sound waves, any electrons' heat and a film's interfaces are left out.", "known_error": "It usually reads low, and it failed its check on films. For about 55 bulk oxide glasses at room temperature, it gave a median 0.8 of the measured value, and 0.65 to 1.1 for eight in ten. About a quarter of those were measured as diffusivities, which we multiplied by our own heat capacities. For 19 oxide and nitride films the median was 0.8 too, but that range was 0.5 to 1.6, and it predicted the changes between one laboratory's films no better than assuming none. In–Zn and In–Ga–Zn oxides read 0.45 to 0.75, and no oxide of Hf or Zr could be checked. Other temperatures are nearly unchecked, and the cold values can be much lower still, as Si₃N₄'s was at 100 K.", "at_300_k_w_per_m_k": 0.859, "along_x_y_and_z_at_300_k_w_per_m_k": [0.875, 0.858, 0.845], "by_temperature_w_per_m_k": {"100 K": 0.465, "150 K": 0.621, "200 K": 0.731, "250 K": 0.807, "300 K": 0.859, "400 K": 0.922, "500 K": 0.956, "600 K": 0.975}}, "dielectric_response": {"method": "Perturbation theory in r²SCAN+rVV10 by our DFT code, on a shifted 2×2×2 mesh, with the ions' part from the harmonic modes at Γ. One soft mode can dominate that part in a cell.", "known_error": "These weren't themselves checked against measurements. In 356 oxide cells both constants were a median 2% above those of a method in VASP, whose static constant erred by about 25% against measured oxides. That one was 1.6 to 1.8 times too high for five of nine films with much La or Zr, and only 0.4 to 0.6 of the four highest measured constants, those of Nb₂O₅, SrTa₂O₆, LaLuO₃ and a bismuth borate.", "electronic_dielectric_constant": 4.46, "static_dielectric_constant": 18.5, "mean_born_charges_e": {"Hf": 4.91, "In": 3.32, "O": -2.26, "Sn": 4.07}}, "notes_on_the_results": {"remarks": ["2 of the 6 melts showed Bragg peaks at first, and ended amorphous only when cooled again, faster."]}, "run_times": ["r²SCAN+rVV10 relaxation, perturbation theory with a field and Allen–Feldman sums in our DFT code (100 atoms): 756 s on 16 vCPUs (AMD EPYC)."]}